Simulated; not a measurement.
{"material": "amorphous B₀.₆Ga₀.₄O₁.₅ on GaP", "family": "amorphous insulators on silicon, germanium and other cubic channels", "design": {"channel": "GaP", "host": "B", "guest": "Ga", "share": 0.4, "nitrogen": 0}, "what": "one periodic stack of amorphous B₀.₆Ga₀.₄O₁.₅ and GaP(001), with two interfaces", "formula": "Ga72B36O102P40", "method": "A stack is periodic, with two abrupt interfaces on GaP(001), and has no native oxide, interlayer, hydrogen or fixed charge. Both of the channel's faces end in Ga. The insulator has just enough extra anions to take the electrons of the faces' cut bonds. The insulator was melted and quenched between the faces by the learned potential PET-MAD, with every mass set to 25 u, under restraints that keep the channel whole, its back bonds free of anions, the anions apart and the film unpolarised. Then r²SCAN relaxed it for up to about eight steps at one k-point, with the channel's inner planes held, and lined up the two sides by the potentials at their atoms. The insulator's edges are medians over 6 cells of the glass alone, which PET-MAD quenched and r²SCAN relaxed. They are from PBE0 with 1/ε∞ of exact exchange, in one snapshot of PET-MAD's zero-point and 300 K vibrations. The channel's edges are HSE06's at r²SCAN's lattice, with the valence edge raised as spin–orbit coupling raises r²SCAN's. The code is our DFT code, but for the channel's lattice and spin–orbit shift and the glass's ε∞, which are VASP's.", "check_against_measurements": {"summary": "This method failed its check, against internal photoemission from one group on 12 channels and photoemission from seven groups on silicon. Between channels, a change in the insulator's conduction edge over the channel's valence edge was 0.68 eV off (root mean square), where 0.5 was allowed and predicting no change gives 0.70. A change of insulator was 0.69 eV off for electrons, against 0.64, and 0.87 for holes, against 0.92. Without silica, both were about twice as far off as predicting no change. Against internal photoemission, the conduction edges of insulators other than silica lay 0.5 eV too low on silicon, on average, and 0.5 eV too high on germanium. Barriers for holes were 0.7 eV too high on average, and Al₂O₃'s and HfO₂'s on silicon 0.9 to 2.3 eV too high. Nine of the alloy channels weren't compared, SiGe among them. The channel's gap, which the barrier for electrons subtracts, is unchecked, as are the density, the permittivity and the bonds.", "properties": {}}, "caveats": ["The potential feels no long-range field, and it sets where the ions near the interface end up, and so the interface's dipole. Melting eight pairs again in r²SCAN moved their mean barriers by up to 0.7 eV, and the standard errors leave that out.", "A stack has a gap if r²SCAN gives it over 0.3 eV at its one k-point. The others are averaged in, and the mean is unsound if they are the majority.", "By our own rule, a cell is partly crystallised if its cations' strongest Bragg peak is over half a perfect crystal's. Glassy ones have 0.15 to 0.4 of it, and some lie between.", "The hybrid's gaps of these glasses can miss those of real films by about 2 eV either way. Silica's is 9.9 eV against a measured 8.9 (Afanas'ev and Stesmans, 2000)."], "this_stack": {"electron_barrier_ev": 0.928, "hole_barrier_ev": 4.181, "r2scan_gap_at_one_k_point_ev": 2.002}, "mean_of_all_stacks": {"electron_barrier_ev": 1.492, "hole_barrier_ev": 3.618, "percent_with_a_gap": 100.0}, "partly_crystallised": false, "strongest_bragg_peak_of_the_cations": 0.187, "mean_atom_of_the_channel_faces": {"bonds_to_insulator_anions": 2.062, "bonds_to_insulator_cations": 0.062, "bonds_along_the_face": 0.0, "share_with_under_four_bonds": 0.0}, "largest_force_left_ev_angstrom": 0.273, "quench_ps": 13.8, "structure_from_learned_potential": {"lattice_angstrom": [[10.9, 0.0, 0.0], [0.0, 10.9, 0.0], [0.0, 0.0, 34.764]], "sites_fractional": [["Ga", 0.0562, 0.0314, 0.3925], ["Ga", 0.2765, 0.2706, 0.3889], ["Ga", 0.9805, 0.4944, 0.3824], ["Ga", 0.2738, 0.749, 0.3937], ["Ga", 0.5243, 0.0318, 0.3871], ["Ga", 0.7747, 0.2511, 0.3968], ["Ga", 0.5007, 0.4868, 0.3838], ["Ga", 0.6866, 0.7172, 0.4015], ["P", 0.1309, 0.3801, 0.3516], ["P", 0.383, 0.1352, 0.3492], ["P", 0.139, 0.8737, 0.3547], ["P", 0.3783, 0.6243, 0.3492], ["P", 0.6401, 0.3672, 0.3512], ["P", 0.8942, 0.1242, 0.3567], ["P", 0.6275, 0.874, 0.356], ["P", 0.8616, 0.6433, 0.3554], ["Ga", 0.004, 0.2515, 0.3137], ["Ga", 0.2542, 0.002, 0.3135], ["Ga", 0.0003, 0.7561, 0.3156], ["Ga", 0.2517, 0.5041, 0.3119], ["Ga", 0.5096, 0.257, 0.3118], ["Ga", 0.759, 0.9992, 0.3165], ["Ga", 0.5032, 0.7538, 0.3135], ["Ga", 0.7513, 0.5054, 0.3142], ["P", 0.125, 0.125, 0.2743], ["P", 0.375, 0.375, 0.2743], ["P", 0.125, 0.625, 0.2743], ["P", 0.375, 0.875, 0.2743], ["P", 0.625, 0.125, 0.2743], ["P", 0.875, 0.375, 0.2743], ["P", 0.625, 0.625, 0.2743], ["P", 0.875, 0.875, 0.2743], ["Ga", 0.0, 0.0, 0.2352], ["Ga", 0.25, 0.25, 0.2352], ["Ga", 0.0, 0.5, 0.2352], ["Ga", 0.25, 0.75, 0.2352], ["Ga", 0.5, 0.0, 0.2352], ["Ga", 0.75, 0.25, 0.2352], ["Ga", 0.5, 0.5, 0.2352], ["Ga", 0.75, 0.75, 0.2352], ["P", 0.125, 0.375, 0.196], ["P", 0.375, 0.125, 0.196], ["P", 0.125, 0.875, 0.196], ["P", 0.375, 0.625, 0.196], ["P", 0.625, 0.375, 0.196], ["P", 0.875, 0.125, 0.196], ["P", 0.625, 0.875, 0.196], ["P", 0.875, 0.625, 0.196], ["Ga", 0.0, 0.25, 0.1568], ["Ga", 0.25, 0.0, 0.1568], ["Ga", 0.0, 0.75, 0.1568], ["Ga", 0.25, 0.5, 0.1568], ["Ga", 0.5, 0.25, 0.1568], ["Ga", 0.75, 0.0, 0.1568], ["Ga", 0.5, 0.75, 0.1568], ["Ga", 0.75, 0.5, 0.1568], ["P", 0.125, 0.125, 0.1176], ["P", 0.375, 0.375, 0.1176], ["P", 0.125, 0.625, 0.1176], ["P", 0.375, 0.875, 0.1176], ["P", 0.625, 0.125, 0.1176], ["P", 0.875, 0.375, 0.1176], ["P", 0.625, 0.625, 0.1176], ["P", 0.875, 0.875, 0.1176], ["Ga", 0.0007, 1.0, 0.0768], ["Ga", 0.2525, 0.2439, 0.0776], ["Ga", 0.0036, 0.494, 0.0754], ["Ga", 0.2496, 0.7432, 0.078], ["Ga", 0.5051, 0.9963, 0.0795], ["Ga", 0.7582, 0.2495, 0.0769], ["Ga", 0.4977, 0.5011, 0.0797], ["Ga", 0.7542, 0.7491, 0.0774], ["P", 0.1414, 0.37, 0.0359], ["P", 0.3794, 0.1139, 0.0406], ["P", 0.1201, 0.8639, 0.0395], ["P", 0.3715, 0.6144, 0.038], ["P", 0.6199, 0.3732, 0.0429], ["P", 0.8838, 0.1265, 0.0348], ["P", 0.6349, 0.8836, 0.0388], ["P", 0.8701, 0.6182, 0.0367], ["Ga", 0.0159, 0.2532, 0.995], ["Ga", 0.2744, 0.964, 0.0058], ["Ga", 0.9978, 0.7408, 0.997], ["Ga", 0.2963, 0.4541, 0.9926], ["Ga", 0.5055, 0.2425, 0.0019], ["Ga", 0.7267, 0.04, 0.9953], ["Ga", 0.5025, 0.7497, 0.0083], ["Ga", 0.7067, 0.5176, 0.0027], ["O", 0.1165, 0.2635, 0.5684], ["O", 0.8971, 0.3695, 0.9819], ["O", 0.1832, 0.143, 0.4125], ["O", 0.7512, 0.0142, 0.6474], ["O", 0.7043, 0.075, 0.4993], ["O", 0.6054, 0.6438, 0.9779], ["Ga", 0.7893, 0.3471, 0.5896], ["O", 0.4325, 0.5772, 0.4812], ["O", 0.8993, 0.6689, 0.7598], ["O", 0.8654, 0.8407, 0.4674], ["O", 0.116, 0.7829, 0.5098], ["B", 0.6943, 0.4322, 0.6792], ["B", 0.7245, 0.1713, 0.7973], ["O", 0.4159, 0.2784, 0.7355], ["O", 0.1365, 0.4431, 0.6843], ["B", 0.8124, 0.8587, 0.9428], ["Ga", 0.9575, 0.8326, 0.7619], ["B", 0.7305, 0.893, 0.6467], ["B", 0.8791, 0.6851, 0.8028], ["B", 0.8788, 0.8499, 0.5992], ["Ga", 0.511, 0.72, 0.4831], ["O", 0.0302, 0.5481, 0.9222], ["B", 0.4034, 0.6702, 0.5534], ["Ga", 0.032, 0.39, 0.9094], ["O", 0.0767, 0.7573, 0.4314], ["Ga", 0.9094, 0.4206, 0.4579], ["O", 0.9248, 0.798, 0.8116], ["B", 0.6722, 0.16, 0.8638], ["O", 0.4288, 0.7121, 0.663], ["B", 0.6232, 0.4554, 0.7803], ["B", 0.4904, 0.2229, 0.5186], ["O", 0.1242, 0.6655, 0.9732], ["Ga", 0.6257, 0.8912, 0.8793], ["O", 0.0592, 0.0589, 0.5828], ["O", 0.4142, 0.0093, 0.7622], ["O", 0.7124, 0.4357, 0.9538], ["O", 0.6401, 0.5639, 0.8897], ["B", 0.1238, 0.1984, 0.908], ["O", 0.5516, 0.4499, 0.7468], ["O", 0.7904, 0.9765, 0.9511], ["Ga", 0.0311, 0.861, 0.4721], ["O", 0.6653, 0.763, 0.458], ["O", 0.9516, 0.5814, 0.6268], ["O", 0.8181, 0.1738, 0.765], ["O", 0.4019, 0.4583, 0.6991], ["O", 0.5781, 0.8507, 0.7516], ["O", 0.6065, 0.1675, 0.7878], ["Ga", 0.2829, 0.3782, 0.6695], ["Ga", 0.6025, 0.8321, 0.5756], ["O", 0.4274, 0.1202, 0.533], ["O", 0.5538, 0.2804, 0.5473], ["O", 0.281, 0.9987, 0.4608], ["O", 0.9637, 0.7972, 0.6219], ["B", 0.2396, 0.0199, 0.9283], ["Ga", 0.871, 0.1868, 0.4982], ["O", 0.7547, 0.5092, 0.7038], ["O", 0.2878, 0.6994, 0.5429], ["O", 0.1045, 0.4646, 0.5968], ["O", 0.9216, 0.3684, 0.6206], ["B", 0.1359, 0.2907, 0.4788], ["O", 0.8564, 0.3611, 0.9125], ["O", 0.0124, 0.078, 0.7565], ["O", 0.3547, 0.9173, 0.6603], ["O", 0.7026, 0.2224, 0.6098], ["O", 0.2006, 0.3954, 0.4756], ["O", 0.4925, 0.8508, 0.6127], ["O", 0.097, 0.8817, 0.7405], ["O", 0.396, 0.8533, 0.9767], ["O", 0.0826, 0.2463, 0.7088], ["B", 0.4266, 0.8249, 0.6451], ["O", 0.1044, 0.2791, 0.8786], ["Ga", 0.6862, 0.9323, 0.7174], ["B", 0.1798, 0.1723, 0.6997], ["O", 0.8183, 0.4913, 0.4944], ["Ga", 0.8029, 0.3405, 0.7358], ["B", 0.7997, 0.4329, 0.5282], ["O", 0.063, 0.0108, 0.4469], ["O", 0.073, 0.2426, 0.9433], ["O", 0.0201, 0.5437, 0.4349], ["O", 0.6086, 0.7883, 0.84], ["O", 0.1869, 0.1757, 0.4814], ["O", 0.8713, 0.3915, 0.407], ["B", 0.9609, 0.6914, 0.6445], ["Ga", 0.9015, 0.583, 0.714], ["O", 0.4128, 0.351, 0.9762], ["O", 0.7389, 0.8048, 0.9124], ["O", 0.7631, 0.1614, 0.8336], ["O", 0.3833, 0.8527, 0.4146], ["B", 0.3526, 0.4795, 0.5897], ["O", 0.5873, 0.5933, 0.4131], ["O", 0.7598, 0.4865, 0.5613], ["O", 0.8887, 0.7803, 0.9598], ["B", 0.3989, 0.9301, 0.4467], ["O", 0.1869, 0.093, 0.9011], ["Ga", 0.5097, 0.1492, 0.7469], ["B", 0.4102, 0.8693, 0.9372], ["B", 0.6834, 0.984, 0.5245], ["O", 0.5015, 0.2492, 0.4807], ["O", 0.2711, 0.2071, 0.6741], ["O", 0.5793, 0.5192, 0.8099], ["B", 0.8895, 0.0706, 0.7561], ["O", 0.8347, 0.9586, 0.7459], ["B", 0.1825, 0.0864, 0.4518], ["Ga", 0.6171, 0.1535, 0.4579], ["O", 0.8201, 0.6053, 0.8241], ["O", 0.8976, 0.9232, 0.5689], ["O", 0.626, 0.0532, 0.8765], ["O", 0.5123, 0.7315, 0.541], ["O", 0.2513, 0.9145, 0.5449], ["B", 0.125, 0.5719, 0.9475], ["O", 0.6143, 0.1458, 0.9776], ["O", 0.1994, 0.0268, 0.9646], ["O", 0.3613, 0.4585, 0.6292], ["B", 0.166, 0.3745, 0.5772], ["Ga", 0.3466, 0.0682, 0.6392], ["B", 0.7538, 0.8215, 0.4806], ["B", 0.9918, 0.4687, 0.615], ["B", 0.9734, 0.0198, 0.5572], ["Ga", 0.6578, 0.1547, 0.6583], ["O", 0.6096, 0.0827, 0.7078], ["B", 0.4889, 0.921, 0.7593], ["O", 0.2212, 0.4914, 0.9475], ["O", 0.716, 0.305, 0.6886], ["O", 0.1859, 0.058, 0.7144], ["O", 0.6303, 0.2699, 0.8774], ["O", 0.7503, 0.8275, 0.6096], ["O", 0.962, 0.7007, 0.6834], ["O", 0.0071, 0.2952, 0.4775], ["O", 0.4251, 0.5737, 0.5778], ["Ga", 0.6602, 0.6322, 0.8385], ["Ga", 0.4777, 0.5583, 0.6587], ["O", 0.8292, 0.3063, 0.5348], ["Ga", 0.3406, 0.9995, 0.5117], ["O", 0.2549, 0.1336, 0.6016], ["O", 0.6158, 0.4672, 0.6516], ["Ga", 0.5681, 0.1568, 0.5818], ["O", 0.4291, 0.8691, 0.4832], ["O", 0.502, 0.1337, 0.6309], ["Ga", 0.3244, 0.4859, 0.4554], ["B", 0.1462, 0.1499, 0.5841], ["O", 0.5067, 0.8121, 0.9178], ["B", 0.1052, 0.6379, 0.4347], ["O", 0.2844, 0.4054, 0.5669], ["O", 0.6278, 0.9987, 0.5601], ["O", 0.228, 0.6107, 0.4275], ["O", 0.4942, 0.0192, 0.4389], ["Ga", 0.6883, 0.4041, 0.8987], ["B", 0.4576, 0.3945, 0.7295], ["B", 0.2167, 0.8015, 0.5321], ["O", 0.7818, 0.2357, 0.4544], ["O", 0.7085, 0.8615, 0.5169], ["O", 0.9585, 0.416, 0.7231], ["O", 0.9557, 0.0633, 0.5211], ["B", 0.0625, 0.369, 0.7046], ["O", 0.6384, 0.1487, 0.4047], ["O", 0.7356, 0.3981, 0.779], ["Ga", 0.6264, 0.6833, 0.9276], ["B", 0.8283, 0.3837, 0.9509], ["B", 0.0999, 0.0038, 0.7375], ["O", 0.3785, 0.3924, 0.4124], ["O", 0.3342, 0.9422, 0.9164], ["O", 0.7032, 0.825, 0.678]]}, "structure_after_r2scan": {"lattice_angstrom": [[10.9, 0.0, 0.0], [0.0, 10.9, 0.0], [0.0, 0.0, 34.764]], "sites_fractional": [["Ga", 0.0475, 0.028, 0.3942], ["Ga", 0.2687, 0.2653, 0.3896], ["Ga", 0.9701, 0.4877, 0.3851], ["Ga", 0.2672, 0.7404, 0.3921], ["Ga", 0.5162, 0.0316, 0.3849], ["Ga", 0.7672, 0.2428, 0.3993], ["Ga", 0.4924, 0.4873, 0.385], ["Ga", 0.6849, 0.7198, 0.3995], ["P", 0.123, 0.3784, 0.3532], ["P", 0.3759, 0.1359, 0.3482], ["P", 0.1347, 0.8717, 0.3567], ["P", 0.3744, 0.6212, 0.348], ["P", 0.6367, 0.3686, 0.3538], ["P", 0.8889, 0.1212, 0.3576], ["P", 0.6223, 0.8738, 0.3547], ["P", 0.8553, 0.6386, 0.3568], ["Ga", 0.0002, 0.2486, 0.314], ["Ga", 0.2499, 0.9988, 0.3134], ["Ga", 0.9977, 0.7528, 0.3158], ["Ga", 0.2461, 0.4987, 0.3119], ["Ga", 0.5086, 0.2575, 0.3122], ["Ga", 0.756, 0.9986, 0.3159], ["Ga", 0.5009, 0.7518, 0.3126], ["Ga", 0.7476, 0.5021, 0.3142], ["P", 0.125, 0.125, 0.2743], ["P", 0.375, 0.375, 0.2743], ["P", 0.125, 0.625, 0.2743], ["P", 0.375, 0.875, 0.2743], ["P", 0.625, 0.125, 0.2743], ["P", 0.875, 0.375, 0.2743], ["P", 0.625, 0.625, 0.2743], ["P", 0.875, 0.875, 0.2743], ["Ga", 0.0, 0.0, 0.2352], ["Ga", 0.25, 0.25, 0.2352], ["Ga", 0.0, 0.5, 0.2352], ["Ga", 0.25, 0.75, 0.2352], ["Ga", 0.5, 0.0, 0.2352], ["Ga", 0.75, 0.25, 0.2352], ["Ga", 0.5, 0.5, 0.2352], ["Ga", 0.75, 0.75, 0.2352], ["P", 0.125, 0.375, 0.196], ["P", 0.375, 0.125, 0.196], ["P", 0.125, 0.875, 0.196], ["P", 0.375, 0.625, 0.196], ["P", 0.625, 0.375, 0.196], ["P", 0.875, 0.125, 0.196], ["P", 0.625, 0.875, 0.196], ["P", 0.875, 0.625, 0.196], ["Ga", 0.0, 0.25, 0.1568], ["Ga", 0.25, 0.0, 0.1568], ["Ga", 0.0, 0.75, 0.1568], ["Ga", 0.25, 0.5, 0.1568], ["Ga", 0.5, 0.25, 0.1568], ["Ga", 0.75, 0.0, 0.1568], ["Ga", 0.5, 0.75, 0.1568], ["Ga", 0.75, 0.5, 0.1568], ["P", 0.125, 0.125, 0.1176], ["P", 0.375, 0.375, 0.1176], ["P", 0.125, 0.625, 0.1176], ["P", 0.375, 0.875, 0.1176], ["P", 0.625, 0.125, 0.1176], ["P", 0.875, 0.375, 0.1176], ["P", 0.625, 0.625, 0.1176], ["P", 0.875, 0.875, 0.1176], ["Ga", 0.9991, 0.0016, 0.0771], ["Ga", 0.2508, 0.2459, 0.078], ["Ga", 0.0017, 0.4958, 0.0759], ["Ga", 0.2478, 0.7452, 0.078], ["Ga", 0.5033, 0.9983, 0.0794], ["Ga", 0.7572, 0.25, 0.0771], ["Ga", 0.496, 0.5026, 0.0798], ["Ga", 0.7527, 0.7508, 0.0776], ["P", 0.1382, 0.3729, 0.0365], ["P", 0.3773, 0.1173, 0.0408], ["P", 0.1171, 0.8661, 0.0397], ["P", 0.3688, 0.6158, 0.038], ["P", 0.6183, 0.3745, 0.0433], ["P", 0.882, 0.1272, 0.0345], ["P", 0.6346, 0.8866, 0.0388], ["P", 0.8684, 0.6197, 0.0371], ["Ga", 0.0123, 0.2571, 0.9956], ["Ga", 0.2695, 0.9688, 0.0065], ["Ga", 0.9925, 0.7452, 0.9975], ["Ga", 0.2911, 0.4575, 0.9934], ["Ga", 0.502, 0.2469, 0.0022], ["Ga", 0.7229, 0.0428, 0.9953], ["Ga", 0.4999, 0.7534, 0.0093], ["Ga", 0.704, 0.5211, 0.0038], ["O", 0.0466, 0.2555, 0.569], ["O", 0.8911, 0.3712, 0.9823], ["O", 0.1791, 0.1351, 0.414], ["O", 0.69, 0.0007, 0.6603], ["O", 0.6604, 0.0617, 0.5016], ["O", 0.6047, 0.6485, 0.979], ["Ga", 0.731, 0.3173, 0.586], ["O", 0.4022, 0.5853, 0.4795], ["O", 0.8248, 0.6661, 0.756], ["O", 0.846, 0.8462, 0.4676], ["O", 0.0759, 0.8144, 0.5219], ["B", 0.6179, 0.4282, 0.6756], ["B", 0.6595, 0.1736, 0.7936], ["O", 0.3464, 0.2831, 0.735], ["O", 0.0666, 0.4434, 0.6855], ["B", 0.8049, 0.8605, 0.943], ["Ga", 0.8831, 0.8301, 0.7571], ["B", 0.6739, 0.8782, 0.6518], ["B", 0.8225, 0.6778, 0.7993], ["B", 0.8276, 0.8428, 0.6007], ["Ga", 0.4833, 0.715, 0.4597], ["O", 0.0202, 0.5562, 0.9246], ["B", 0.3586, 0.6612, 0.5568], ["Ga", 0.0239, 0.399, 0.9109], ["O", 0.0746, 0.7597, 0.4429], ["Ga", 0.9082, 0.4238, 0.4613], ["O", 0.8686, 0.7906, 0.8076], ["B", 0.6471, 0.163, 0.8633], ["O", 0.3511, 0.7124, 0.6584], ["B", 0.5538, 0.4623, 0.7801], ["B", 0.4727, 0.2236, 0.5179], ["O", 0.122, 0.6757, 0.9734], ["Ga", 0.6153, 0.8938, 0.8807], ["O", 0.0195, 0.0452, 0.5836], ["O", 0.345, 0.0131, 0.7643], ["O", 0.7051, 0.4367, 0.9548], ["O", 0.6217, 0.5643, 0.8911], ["B", 0.1286, 0.2147, 0.9088], ["O", 0.471, 0.4613, 0.7492], ["O", 0.7821, 0.9788, 0.9504], ["Ga", 0.0073, 0.8702, 0.478], ["O", 0.651, 0.7764, 0.4521], ["O", 0.8742, 0.5598, 0.6323], ["O", 0.7456, 0.1749, 0.7594], ["O", 0.331, 0.4625, 0.6985], ["O", 0.5073, 0.8556, 0.7511], ["O", 0.5397, 0.1691, 0.7873], ["Ga", 0.2116, 0.3799, 0.67], ["Ga", 0.5456, 0.8277, 0.5829], ["O", 0.4014, 0.1229, 0.533], ["O", 0.5305, 0.277, 0.5485], ["O", 0.2675, 0.9856, 0.4629], ["O", 0.9122, 0.7717, 0.6178], ["B", 0.2455, 0.0373, 0.9301], ["Ga", 0.8591, 0.1787, 0.4983], ["O", 0.6784, 0.5032, 0.701], ["O", 0.2414, 0.6935, 0.5464], ["O", 0.0237, 0.4581, 0.5953], ["O", 0.8506, 0.3496, 0.6221], ["B", 0.1235, 0.2832, 0.4794], ["O", 0.8487, 0.3662, 0.9127], ["O", 0.9408, 0.0781, 0.7529], ["O", 0.2825, 0.9201, 0.6578], ["O", 0.6559, 0.1876, 0.6084], ["O", 0.1837, 0.389, 0.4731], ["O", 0.4671, 0.8708, 0.6261], ["O", 0.0212, 0.8814, 0.7352], ["O", 0.392, 0.8599, 0.9788], ["O", 0.0052, 0.2419, 0.7037], ["B", 0.367, 0.8325, 0.647], ["O", 0.1045, 0.2947, 0.8796], ["Ga", 0.6152, 0.9341, 0.7149], ["B", 0.1074, 0.172, 0.6968], ["O", 0.8048, 0.4817, 0.4965], ["Ga", 0.7269, 0.3403, 0.7323], ["B", 0.7733, 0.4191, 0.5286], ["O", 0.0504, 0.0114, 0.4489], ["O", 0.0701, 0.253, 0.9436], ["O", 0.0017, 0.55, 0.4376], ["O", 0.5844, 0.7895, 0.8424], ["O", 0.1762, 0.1695, 0.4828], ["O", 0.867, 0.3815, 0.4115], ["B", 0.8975, 0.6764, 0.6439], ["Ga", 0.8252, 0.5796, 0.7103], ["O", 0.4082, 0.3554, 0.9767], ["O", 0.7337, 0.8059, 0.9119], ["O", 0.7139, 0.1627, 0.8278], ["O", 0.3811, 0.8173, 0.4236], ["B", 0.2831, 0.4716, 0.5885], ["O", 0.5623, 0.6113, 0.415], ["O", 0.7217, 0.4664, 0.5607], ["O", 0.8783, 0.7824, 0.9613], ["B", 0.3888, 0.9249, 0.4495], ["O", 0.2016, 0.1156, 0.9027], ["Ga", 0.4373, 0.1526, 0.7472], ["B", 0.4096, 0.8797, 0.9397], ["B", 0.6418, 0.9641, 0.5241], ["O", 0.4873, 0.2461, 0.4803], ["O", 0.2022, 0.2093, 0.6729], ["O", 0.5238, 0.5299, 0.8107], ["B", 0.8182, 0.0707, 0.7526], ["O", 0.7615, 0.9585, 0.7454], ["B", 0.1723, 0.0793, 0.4533], ["Ga", 0.5988, 0.1414, 0.4579], ["O", 0.7751, 0.5933, 0.8218], ["O", 0.8465, 0.9234, 0.5724], ["O", 0.6132, 0.0561, 0.8793], ["O", 0.4628, 0.728, 0.5525], ["O", 0.2499, 0.9106, 0.5511], ["B", 0.1182, 0.579, 0.9489], ["O", 0.6117, 0.1504, 0.9782], ["O", 0.1956, 0.0365, 0.9653], ["O", 0.2807, 0.4611, 0.6287], ["B", 0.0905, 0.3701, 0.5768], ["Ga", 0.2871, 0.0724, 0.638], ["B", 0.7323, 0.825, 0.4791], ["B", 0.9147, 0.4532, 0.6158], ["B", 0.9331, 0.0055, 0.5583], ["Ga", 0.5921, 0.1463, 0.6577], ["O", 0.5293, 0.0821, 0.7074], ["B", 0.419, 0.9248, 0.7601], ["O", 0.2112, 0.4947, 0.9488], ["O", 0.6394, 0.3012, 0.6852], ["O", 0.1161, 0.0589, 0.7121], ["O", 0.6179, 0.2744, 0.8786], ["O", 0.702, 0.8288, 0.6142], ["O", 0.8959, 0.6985, 0.6823], ["O", 0.9944, 0.2895, 0.4816], ["O", 0.3709, 0.5501, 0.5765], ["Ga", 0.6197, 0.6292, 0.8394], ["Ga", 0.4019, 0.5586, 0.6561], ["O", 0.7989, 0.2903, 0.5343], ["Ga", 0.3326, 0.9843, 0.5138], ["O", 0.2052, 0.1465, 0.5999], ["O", 0.5372, 0.4644, 0.6489], ["Ga", 0.5151, 0.1384, 0.5792], ["O", 0.4327, 0.8718, 0.4858], ["O", 0.4423, 0.1344, 0.6291], ["Ga", 0.3049, 0.4834, 0.4533], ["B", 0.0937, 0.1468, 0.5836], ["O", 0.5026, 0.8174, 0.9206], ["B", 0.0915, 0.6411, 0.4377], ["O", 0.208, 0.4031, 0.5665], ["O", 0.5794, 0.9775, 0.5596], ["O", 0.2062, 0.6047, 0.4232], ["O", 0.4718, 0.0158, 0.4358], ["Ga", 0.6771, 0.4068, 0.9005], ["B", 0.3856, 0.4005, 0.7297], ["B", 0.1876, 0.8074, 0.5391], ["O", 0.7683, 0.2101, 0.455], ["O", 0.6825, 0.8483, 0.5156], ["O", 0.8825, 0.4121, 0.72], ["O", 0.9244, 0.0438, 0.5211], ["B", 0.9873, 0.366, 0.7022], ["O", 0.6221, 0.1492, 0.4045], ["O", 0.6611, 0.397, 0.7758], ["Ga", 0.6206, 0.6866, 0.9284], ["B", 0.8216, 0.3857, 0.9515], ["B", 0.027, 0.0033, 0.7337], ["O", 0.3693, 0.3908, 0.4122], ["O", 0.3418, 0.9606, 0.9191], ["O", 0.6456, 0.805, 0.682]]}, "definitions": "The barrier for holes is the channel's valence edge less the insulator's, and that for electrons is the insulator's conduction edge less the channel's. By our own rule, the glass's valence edge passes over one filled level for every 20 anions, which in oxides usually puts it 0.2 to 0.7 eV under the highest, and with nitrogen can put it further. Its conduction edge passes over up to as many empty levels that are spread over fewer than ten atoms.", "run_times": ["r²SCAN and HSE06 on the channel's crystal in our DFT code (8 atoms): 15 s on 16 vCPUs (AMD EPYC).", "melt, quench and vibrations of the glass with PET-MAD, 6 runs (125 atoms): 2,158 to 3,386 s each on 4 vCPUs (AMD EPYC).", "r²SCAN relaxation of the glass in our DFT code, 6 runs (125 atoms): 205 to 811 s each on 16 vCPUs (AMD EPYC, Intel Xeon).", "levels of the glass in our DFT code, once with HSE06 and twice with dielectric-dependent PBE0, 6 runs (125 atoms): 286 to 542 s each on 16 vCPUs (AMD EPYC).", "melt and quench of the insulator on the channel with PET-MAD, 10 runs (250 atoms): 810 to 1,609 s each on 16 vCPUs (AMD EPYC, Intel Xeon).", "r²SCAN relaxation of the stack in our DFT code, 10 runs (250 atoms): 189 to 366 s each on 16 vCPUs (AMD EPYC, Intel Xeon)."]}